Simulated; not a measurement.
{"formula": "YNbB4", "space_group": "P6/mmm", "property": "electric field gradients and quadrupole couplings", "method": {"name": "r²SCAN", "program": "dft", "known_error": "In our tests on 74 crystals, 83 quadrupole couplings of various elements lay typically 10% from the measured ones, and within 25% four times in five, though small ones can be far off."}, "notes": ["The gradients are for atoms at rest. Vzz is the tensor's principal value of largest size. A coupling is the size of eQVzz/h, for the isotope's tabulated quadrupole moment Q (Stone, IAEA, INDC(NDS)-0833, 2021)."], "caution": "Some of these results are doubtful; see the notes after them.", "values": {"sites": {"Y": {"Vzz_1e21_V_per_m2": -0.87, "asymmetry": 0.0}, "Nb": {"Vzz_1e21_V_per_m2": 1.91, "asymmetry": 0.0, "isotope": "93Nb", "quadrupole_coupling_size_MHz": 14.8, "highest_NQR_line_MHz": 2.46}, "B": {"Vzz_1e21_V_per_m2": 0.13, "asymmetry": 0.0, "Vzz_axis": "along c", "isotope": "11B", "quadrupole_coupling_size_MHz": 0.129, "highest_NQR_line_MHz": 0.065}}}, "structure": {"cell": {"a": 3.149, "c": 7.277}, "sites": [["Y", "1a", 0, 0, 0], ["Nb", "1b", 0, 0, 0.5], ["B", "4h", "1/3", "2/3", 0.2716]], "relaxed_in": "r²SCAN", "starting_structure": "a calculated one, made by putting other elements into a structure from the Materials Project or the Crystallography Open Database and relaxing it with the learned potential PET-OMat"}, "ground_state": {"method": "r²SCAN", "program": "dft", "energy_above_hull_meV_per_atom": 0, "magnetic_order": "none"}, "notes_on_the_results": {"notes": ["By Löwdin's projections, B's p orbital along the axis of Vzz holds 0.89 electrons, and the two across it 0.83 each on average. These counts move charge from anions to cations, so they compare only between sites with like neighbours, and to about 0.03 electron. In our tests an imbalance of under 0.2 electron followed the gradient poorly.", "At Y and Nb, a coarser mesh of k-points may change the gradient by up to a quarter, or by 0.04 × 10²¹ V/m² where it is small."]}, "run_times": {"this_property": ["r²SCAN single point with electric field gradients, 2 runs (6 atoms): 7 s (3,600 k-points) and 12 s (7,436 k-points) on 4 vCPUs (AMD EPYC).", "r²SCAN single point (6 atoms, 1,792 k-points): 6 s on 4 vCPUs (AMD EPYC).", "Together these used 1.7 vCPU-minutes."]}}